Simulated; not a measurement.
{"formula": "Ca4Se3S", "space_group": "P4/mmm", "property": "Seebeck coefficient against doping and temperature", "of": {"carriers": "electrons"}, "method": {"name": "Boltzmann equation at a constant relaxation time, on r²SCAN's bands with spin–orbit coupling and without rVV10", "program": "The DFT code and BoltzTraP2 26.3.1", "known_error": "In our only tests with gaps over 1 eV in r²SCAN, on three oxides and TiCoSb, whose gaps reach 2.2 eV, it fell short of all 14 measured coefficients, typically by a third. Our checks add no k-points between the lines that a note describes, so a value can occasionally be off by several times what they show, above all where many bands cross near an edge, as in a supercell."}, "notes": ["Each mass is that of one parabolic band with as many electrons and the same conductivity or Seebeck coefficient.", "The values without an axis are for grains of all orientations side by side.", "While one sign of carrier conducts, the coefficient depends on how the relaxation time changes with energy, and not on its length. The second set of values has scattering in proportion to the density of states, which in doped crystals missed measurements by more, nearly always falling short, and sometimes had the wrong sign.", "The highest power factor is sought among the dopings of 10¹⁷ to 10²¹ per cm³ that give the coefficient the carriers' own sign, and leave the Fermi level within 0.5 eV of the gap.", "Doping only moves the Fermi level in the static crystal's bands, which is crude at 10²¹ per cm³. Phonon drag and polarons are left out, and whether the crystal can be so doped or so heated isn't calculated.", "The remaining notes are on the crystal's structure and ground state.", "The gap in r²SCAN+rVV10 is typically 20 to 30% too narrow, by our tests."], "values": {"net_doping_per_cm3": [1e+18, 1e+19, 1e+20, 1e+21], "seebeck_coefficient_microvolt_per_K": {"300 K": [-497, -301, -126, -32], "600 K": [-587, -389, -200, -63], "900 K": [-640, -442, -249, -91]}, "seebeck_coefficient_with_scattering_by_density_of_states_microvolt_per_K": {"300 K": [-450, -256, -92, -18], "600 K": [-540, -343, -158, -38], "900 K": [-592, -394, -203, -57]}, "seebeck_coefficient_by_axis_microvolt_per_K": {"a": {"300 K": [-495, -300, -125, -32], "600 K": [-586, -389, -200, -63], "900 K": [-640, -442, -249, -91]}, "c": {"300 K": [-500, -304, -127, -33], "600 K": [-588, -390, -200, -63], "900 K": [-640, -443, -249, -90]}}, "conductivity_over_relaxation_time_1e18_per_ohm_m_s": {"300 K": [0.069, 0.69, 6.8, 61], "600 K": [0.067, 0.67, 6.6, 60], "900 K": [0.065, 0.65, 6.4, 60]}, "conductivity_over_relaxation_time_by_axis_1e18_per_ohm_m_s": {"a": {"300 K": [0.07, 0.7, 6.8, 61], "600 K": [0.068, 0.67, 6.7, 61], "900 K": [0.066, 0.65, 6.5, 60]}, "c": {"300 K": [0.066, 0.66, 6.6, 60], "600 K": [0.065, 0.65, 6.5, 59], "900 K": [0.064, 0.63, 6.3, 59]}}, "fermi_level_above_the_conduction_band_bottom_eV": {"300 K": [-0.08, -0.02, 0.07, 0.34], "600 K": [-0.22, -0.1, 0.04, 0.33], "900 K": [-0.38, -0.2, -0.01, 0.32]}, "conductivity_mass_in_electron_masses": {"300 K": [0.41, 0.41, 0.42, 0.46], "600 K": [0.42, 0.42, 0.43, 0.47], "900 K": [0.43, 0.43, 0.44, 0.47]}, "seebeck_mass_in_electron_masses": {"300 K": [1.0, 1.0, 1.0, 1.1], "600 K": [1.0, 1.0, 1.0, 1.1], "900 K": [1.0, 1.0, 1.0, 1.1]}, "highest_power_factor_over_relaxation_time_1e10_W_per_m_K2_s": {"300 K": 11, "600 K": 29, "900 K": 53}, "doping_at_that_power_factor_per_cm3": {"300 K": 9e+19, "600 K": 2e+20, "900 K": 5e+20}, "seebeck_coefficient_at_that_power_factor_microvolt_per_K": {"300 K": -133, "600 K": -137, "900 K": -135}, "gap_of_these_bands_eV": 2.39}, "structure": {"cell": {"a": 4.139, "c": 11.698}, "sites": [["Ca", "1a", 0, 0, 0], ["Ca", "1b", 0, 0, 0.5], ["Ca", "2h", 0.5, 0.5, 0.2556], ["Se", "1c", 0.5, 0.5, 0], ["Se", "2g", 0, 0, 0.2518], ["S", "1d", 0.5, 0.5, 0.5]], "relaxed_in": "r²SCAN+rVV10", "starting_structure": "a calculated one from the Open Quantum Materials Database"}, "ground_state": {"method": "r²SCAN+rVV10", "program": "dft", "energy_above_hull_meV_per_atom": 9, "magnetic_order": "none"}, "notes_on_the_results": {"notes": ["The bands have a gap of 2.39 eV, against a gap of 2.51 eV without spin–orbit coupling.", "Within 0.3 eV of their bottom, the conduction bands have minima at Γ (one valley), at M (one valley, shared by 2 bands) and at Z (one valley, 0.22 eV higher). Valleys with a barrier of under 15 meV between them count as one. Where two bands cross, the interpolation can make the crossing look like a valley.", "The sums count the calculated bands' states within 1.2 eV of the band edges, with BoltzTraP2's limit on the Fermi function's argument (fd._FD_XMAX) set to 60. For the second set, our script finds the mean squared velocity at each energy in bins of 0.005 meV, on up to eight randomly shifted k-meshes.", "BoltzTraP2 interpolated the bands from 604 k-points that symmetry leaves distinct, and misses further points near the edges by about 1 meV. The crystal's lattice planes lie up to 11.7 Å apart, so each k-point near a band edge was put on a line of 16 across the zone, at right angles to those planes. As a check, the sums were repeated with lines of half as many, and with a Fourier series that is smoother from one line to the next, each time with other random shifts. That changes the given tables of Seebeck coefficients and conductivities by 2% or less, with a coefficient's size taken as at least 86 μV/K and at most 500."]}, "run_times": {"this_property": ["r²SCAN single point, 2 runs (8 atoms): 9 s (50 k-points) and 10 s (196 k-points) on 4 vCPUs (AMD EPYC).", "r²SCAN single point with band energies, 2 runs (8 atoms, 50 k-points): 8 s (bands at 8 k-points) and 13 s (bands at 40 k-points) on 4 vCPUs (AMD EPYC).", "r²SCAN+SOC single point with band energies, 3 runs (8 atoms, 50 k-points): from 11 s (bands at 30 k-points) to 20 s (bands at 81 k-points) on 16 vCPUs (AMD EPYC), summing to 47 s.", "r²SCAN+SOC single point with band energies, 2 runs (8 atoms, 50 k-points): 3.6 min (bands at 220 k-points) and 3.8 min (bands at 221 k-points) on 4 vCPUs (Intel Xeon).", "BoltzTraP2, band interpolation and Boltzmann transport, 3 runs (8 atoms, 13 bands): from 21 s (323 irreducible k-points) to 25 s (604 irreducible k-points) on 4 vCPUs (AMD EPYC), summing to 71 s.", "BoltzTraP2, band interpolation and search for valleys (8 atoms, 13 bands, 169 irreducible k-points): 2 s on 4 vCPUs (Intel Xeon).", "Together these used 50 vCPU-minutes."]}}